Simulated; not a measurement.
{"material": "Mo₂C on InAs(001)", "family": "semiconductors under one contact", "design": {"semiconductor": "InAs", "face": "(001)", "contact": "Mo2C"}, "name": "Mo₂C on InAs(001)", "semiconductor": "InAs", "semiconductor_face": "(001)", "contact": "Mo2C", "contact_structure": "ζ-Fe₂N type", "contact_space_group": "Pbcn", "spin": "none, so any magnetic order is left out", "terminating_element": null, "segregated_element": null, "method": "Periodic cells of alternating semiconductor and contact, each with two interfaces and its own orientation of the contact, which takes the strain. The learned potential PET-MAD chose each cell's endings and arrangement. Our DFT code then relaxed all but the semiconductor's middle in r²SCAN (PAW, 480 eV). A barrier joins r²SCAN's Fermi level to the bulk's HSE06 band edges through the electrostatic potential in that middle, with spin–orbit coupling in the valence edge. It and the interface energy are means of the cell's two interfaces. The interface energy is against the bulk semiconductor and the strained contact, whose strain energy is the learned potential's, at the chemical potentials given, which are in the middle of any range that is left free, and against the pure element for any added atoms. That with no reservoir has each cell at the potentials that favour it least, of those that the two crystals allow. A relaxation has settled once its forces are under 0.12 eV/Å and the next step promises under 0.03 eV, or once they are under 0.35 eV/Å and two steps have gained under 0.03 eV.", "check_against_measurements": {"summary": "The calculated electron barriers were compared with 84 published values, for cleanly laid metals and a few silicides on 16 semiconductors, and their difference between two semiconductors under one contact was 0.42 eV off (root mean square), or 0.38 eV without two partly finished cases. Diamond, SiC, GaN and ZnO were then set aside, as their barriers had been 0.6 to 1.2 eV off in separate checks of changing the contact, and on the other eleven it was 0.30 eV off, against 0.58 eV for predicting none, with barriers that were 0.16 eV too low on average, and nearly 0.4 eV on ZnS, ZnTe and CdTe. The difference between two contacts on one III–V crystal was worse than predicting none, and so was that between two nitrides or other such compounds on Si or Ge. On Ge, counting a later comparison, six of the seven contacts that were calculated under 0.35 eV measure 0.49 to 0.60. The ordered alloys, InAs, GaSb, AlSb, AlP, BP, BAs, BeTe, CdSe, the polar faces of CdS, compound contacts on any of these but Si and Ge, hole barriers, interface energies and the effect of changing the face are unchecked.", "properties": {"electron barrier": {"bar": "missed, with an error in a change of 0.42 eV, against a bar of 0.40 and 1.50 for predicting no change, once two partly finished cases are counted", "least_change_taken_as_resolved": "0.45 eV"}}, "failed": {"a barrier's change between two contacts on one III–V crystal": "an error in a change of 0.22 eV, against a bar of 0.40 and 0.17 for predicting no change", "a barrier's change between two nitrides or other such compounds on Si or Ge": "an error in a change of 0.36 eV, against a bar of 0.40 and 0.26 for predicting no change"}}, "notes": ["with one cell, the barrier is that of the arrangement found, and another search could give a different one", "arsenic's chemical potential is against its layers as r²SCAN relaxed them, which lie much further apart than in grey arsenic", "every interface is clean and at 0 K; the search lets the outer 3 to 4 Å of each crystal mix, which for a reactive metal can take up most or all of the contact, as that may be only 11 Å thick", "the search is short and can miss the lowest arrangement, and the barriers have no image lowering or band bending", "the k-mesh is shifted to leave out the zone's centre, so states at a band's very edge aren't sampled; a negative barrier means that the Fermi level lies in the band, and its size is rough", "VASP supplied the band edges' small steps from the k-mesh to the true extrema, and the spin–orbit shift"], "caution": "Some of these results are doubtful; see the notes after them.", "electron_barrier_eV": -0.28, "hole_barrier_eV": 0.53, "hse06_band_gap_eV": 0.25, "interface_energy_J_per_m2": 1.3, "interface_energy_with_no_reservoir_J_per_m2": 1.67, "values_are": "means over the cells", "cells_without_a_result": 0, "barrier_standard_error_eV": 0.14, "barrier_standard_error_is": "from the 0.14 eV by which such a contact's cells usually scatter", "chemical_potentials_against_the_elements_eV": {"In": -0.39, "As": -0.39, "Mo": -0.13, "C": -0.26}, "cells": [{"contact_face": "(001)", "contact_strains_percent": [0.9, -3.0], "area_angstrom2": 111.9, "formula": "C32As57In49Mo80", "electron_barrier_eV": -0.28, "hole_barrier_eV": 0.53, "interface_energy_J_per_m2": 1.3, "k_mesh": [4, 2, 1], "largest_force_eV_per_angstrom": 0.072, "relaxation_settled": true, "thickest_mixed_layer_angstrom": 0.0, "contact_atoms": 112, "contact_atoms_over_3.6_angstrom_from_the_semiconductors": 68, "structure_from_the_learned_potential": {"lattice_angstrom": [[4.319, 4.319, 0.0], [-12.957, 12.957, 0.0], [4.63, -2.945, 38.943]], "species": ["Mo", "Mo", "Mo", "Mo", "Mo", "Mo", "Mo", "Mo", "C", "C", "C", "C", "C", "C", "C", "C", "Mo", "Mo", "Mo", "Mo", "Mo", "Mo", "Mo", "Mo", "Mo", "Mo", "Mo", "Mo", "Mo", "Mo", "Mo", "Mo", "As", "As", "As", "As", "As", "As", "As", "In", "In", "In", "In", "In", "In", "In", "As", "As", "As", "As", "As", "As", "In", "In", "In", "In", "In", "In", "As", "As", "As", "As", "As", "As", "In", "In", "In", "In", "In", "In", "As", "As", "As", "As", "As", "As", "In", "In", "In", "In", "In", "In", "As", "As", "As", "As", "As", "As", "In", "In", "In", "In", "In", "In", "As", "As", "As", "As", "As", "As", "In", "In", "In", "In", "In", "In", "As", "As", "As", "As", "As", "As", "In", "In", "In", "In", "In", "In", "As", "As", "As", "As", "As", "As", "In", "In", "In", "In", "In", "In", "As", "As", "As", "As", "As", "As", "As", "As", "Mo", "Mo", "Mo", "Mo", "Mo", "Mo", "Mo", "Mo", "Mo", "Mo", "Mo", "Mo", "Mo", "Mo", "Mo", "Mo", "C", "C", "C", "C", "C", "C", "C", "C", "Mo", "Mo", "Mo", "Mo", "Mo", "Mo", "Mo", "Mo", "Mo", "Mo", "Mo", "Mo", "Mo", "Mo", "Mo", "Mo", "C", "C", "C", "C", "C", "C", "C", "C", "Mo", "Mo", "Mo", "Mo", "Mo", "Mo", "Mo", "Mo", "Mo", "Mo", "Mo", "Mo", "Mo", "Mo", "Mo", "Mo", "C", "C", "C", "C", "C", "C", "C", "C", "Mo", "Mo", "Mo", "Mo", "Mo", "Mo", "Mo", "Mo"], "cartesian_positions_angstrom": [[-10.561, 13.105, -17.145], [-7.333, 9.847, -17.168], [-4.074, 6.638, -17.144], [-5.105, 11.97, -17.131], [-8.374, 15.184, -17.113], [-1.893, 8.73, -17.13], [1.365, 5.498, -17.097], [-0.86, 3.363, -17.092], [-4.325, 4.755, -16.267], [-10.794, 11.204, -16.269], [-0.533, 5.256, -16.237], [-6.969, 11.7, -16.243], [-10.284, 14.995, -16.195], [-7.551, 7.951, -16.224], [-3.748, 8.54, -16.208], [-1.075, 1.47, -16.154], [-5.655, 8.318, -15.44], [-8.891, 11.507, -15.404], [-0.282, 7.177, -15.379], [-6.684, 13.608, -15.383], [-2.446, 5.028, -15.341], [0.792, 1.762, -15.279], [2.994, 3.892, -15.274], [-3.459, 10.419, -15.291], [-9.319, 14.119, -14.613], [-11.622, 12.043, -14.61], [-5.152, 5.588, -14.588], [-2.922, 7.604, -14.575], [-1.96, 2.416, -14.538], [0.303, 4.449, -14.554], [-8.39, 8.84, -14.567], [-6.183, 10.8, -14.546], [-9.984, 10.446, -13.305], [-7.81, 12.52, -13.305], [-1.252, 6.046, -13.256], [-3.598, 3.983, -13.236], [-4.213, 11.372, -12.889], [-0.112, 2.61, -12.843], [-9.022, 15.854, -12.739], [-5.183, 7.701, -12.632], [-11.086, 13.854, -12.409], [-2.491, 9.345, -12.352], [2.04, 4.82, -12.322], [-6.523, 10.723, -11.584], [-6.984, 15.013, -10.966], [-1.961, 6.299, -10.612], [-6.351, 8.508, -10.179], [-2.13, 3.771, -10.01], [-10.847, 13.022, -9.883], [-6.532, 12.738, -9.828], [-2.054, 8.779, -9.812], [2.029, 5.174, -9.749], [-8.549, 8.549, -8.515], [4.173, 4.392, -8.451], [-0.07, 4.274, -8.405], [-4.333, 8.66, -8.45], [-4.101, 4.307, -8.324], [-8.678, 12.906, -8.285], [-8.635, 10.689, -6.904], [-8.65, 15.154, -6.918], [-4.312, 6.512, -6.889], [-4.306, 10.789, -6.894], [0.022, 2.154, -6.835], [-0.03, 6.45, -6.842], [-2.16, 10.797, -5.344], [-6.478, 10.797, -5.344], [2.16, 6.478, -5.344], [-2.16, 6.478, -5.344], [-10.797, 10.797, -5.344], [2.16, 2.16, -5.344], [-6.478, 8.638, -3.818], [-6.478, 12.957, -3.818], [-2.16, 4.319, -3.818], [-2.16, 8.638, -3.818], [-10.797, 12.957, -3.818], [2.16, 4.319, -3.818], [0.0, 8.638, -2.29], [-4.319, 8.638, -2.29], [-8.638, 17.276, -2.29], [0.0, 4.319, -2.29], [-4.319, 12.957, -2.29], [-8.638, 12.957, -2.29], [-4.319, 6.478, -0.764], [-4.319, 10.797, -0.764], [0.0, 2.16, -0.764], [0.0, 6.478, -0.764], [-8.638, 10.797, -0.764], [-8.638, 15.116, -0.764], [2.16, 6.478, 0.764], [-2.16, 6.478, 0.764], [-10.797, 10.797, 0.764], [2.16, 2.16, 0.764], [-2.16, 10.797, 0.764], [-6.478, 10.797, 0.764], [-2.16, 4.319, 2.29], [-2.16, 8.638, 2.29], [-10.797, 12.957, 2.29], [2.16, 4.319, 2.29], [-6.478, 8.638, 2.29], [-6.478, 12.957, 2.29], [-8.638, 17.276, 3.818], [0.0, 4.319, 3.818], [-4.319, 12.957, 3.818], [-8.638, 12.957, 3.818], [0.0, 8.638, 3.818], [-4.319, 8.638, 3.818], [0.0, 2.16, 5.344], [0.0, 6.478, 5.344], [-8.638, 10.797, 5.344], [-8.638, 15.116, 5.344], [-4.319, 6.478, 5.344], [-4.319, 10.797, 5.344], [-10.818, 10.732, 6.781], [2.136, 2.216, 6.895], [-2.169, 10.876, 6.819], [-6.429, 10.744, 6.834], [2.148, 6.582, 6.961], [-2.176, 6.388, 6.873], [-10.644, 12.9, 8.253], [-2.271, 8.687, 8.264], [-6.413, 12.923, 8.332], [-6.268, 8.633, 8.415], [-1.959, 4.359, 8.581], [2.172, 4.333, 8.616], [-8.539, 9.284, 9.577], [-4.354, 4.468, 9.572], [-8.53, 12.104, 9.631], [-8.411, 16.981, 9.74], [-4.136, 8.691, 10.135], [1.507, 4.486, 11.266], [-1.389, 3.477, 11.406], [0.473, 1.761, 11.45], [-0.932, 7.188, 11.567], [-4.618, 6.31, 11.578], [-7.052, 15.507, 11.808], [-5.937, 10.162, 11.828], [-3.844, 12.283, 11.847], [-9.091, 13.377, 11.867], [-4.203, 8.487, 13.059], [-0.846, 5.264, 13.083], [-8.7, 17.137, 13.113], [-3.198, 3.277, 13.09], [-5.385, 13.972, 13.157], [-7.52, 11.706, 13.162], [-10.681, 14.939, 13.156], [-2.194, 10.765, 13.152], [-0.492, 2.491, 13.847], [-10.232, 12.274, 13.905], [-6.982, 8.994, 13.906], [-1.683, 7.974, 13.887], [-4.897, 11.211, 13.935], [-8.056, 14.451, 13.945], [-3.751, 5.735, 13.927], [1.617, 4.734, 14.026], [-1.824, 6.076, 14.725], [1.923, 6.675, 14.734], [-5.077, 9.283, 14.769], [-7.818, 16.362, 14.797], [-1.326, 9.844, 14.779], [1.361, 2.822, 14.797], [-4.565, 13.101, 14.816], [-8.341, 12.56, 14.827], [-8.568, 10.669, 15.677], [-5.333, 7.422, 15.67], [-6.449, 12.867, 15.702], [-11.793, 13.904, 15.692], [-2.055, 4.21, 15.676], [-3.219, 9.632, 15.686], [-9.687, 16.1, 15.707], [0.041, 6.429, 15.693], [-0.49, 9.03, 16.508], [-3.744, 12.268, 16.551], [-6.976, 15.524, 16.551], [2.749, 5.816, 16.498], [-2.67, 6.903, 16.49], [-5.909, 10.136, 16.535], [-9.16, 13.37, 16.568], [0.556, 3.675, 16.515], [-2.384, 8.791, 17.42], [-5.636, 12.032, 17.45], [-8.858, 15.274, 17.448], [0.867, 5.569, 17.418], [-2.911, 5.024, 17.412], [-6.157, 8.251, 17.425], [-9.392, 11.473, 17.448], [0.317, 1.779, 17.428], [1.106, 7.45, 18.32], [-2.14, 10.676, 18.321], [-5.397, 13.91, 18.36], [-8.625, 17.162, 18.345], [-1.031, 5.259, 18.32], [-4.275, 8.489, 18.331], [-7.522, 11.719, 18.368], [-10.759, 14.969, 18.338], [-3.734, 5.842, 19.154], [-6.988, 9.09, 19.16], [-10.214, 12.318, 19.188], [-0.498, 2.615, 19.163], [-1.545, 7.976, 19.149], [-4.79, 11.22, 19.18], [-8.029, 14.448, 19.175], [1.689, 4.748, 19.158], [-1.307, 9.848, 20.055], [-4.557, 13.103, 20.096], [-7.785, 16.328, 20.079], [1.926, 6.63, 20.061], [-1.846, 6.085, 20.051], [-5.1, 9.323, 20.059], [-8.338, 12.554, 20.107], [1.384, 2.854, 20.064], [-2.091, 4.203, 20.968], [-5.345, 7.43, 20.937], [-8.585, 10.665, 21.036], [-11.819, 13.918, 20.957], [0.043, 6.387, 20.983], [-3.194, 9.601, 20.95], [-6.45, 12.87, 21.022], [-9.673, 16.092, 20.963]]}, "structure_relaxed_in_r2scan": {"lattice_angstrom": [[4.319, 4.319, 0.0], [-12.957, 12.957, 0.0], [4.62, -2.984, 38.942]], "species": ["Mo", "Mo", "Mo", "Mo", "Mo", "Mo", "Mo", "Mo", "C", "C", "C", "C", "C", "C", "C", "C", "Mo", "Mo", "Mo", "Mo", "Mo", "Mo", "Mo", "Mo", "Mo", "Mo", "Mo", "Mo", "Mo", "Mo", "Mo", "Mo", "As", "As", "As", "As", "As", "As", "As", "In", "In", "In", "In", "In", "In", "In", "As", "As", "As", "As", "As", "As", "In", "In", "In", "In", "In", "In", "As", "As", "As", "As", "As", "As", "In", "In", "In", "In", "In", "In", "As", "As", "As", "As", "As", "As", "In", "In", "In", "In", "In", "In", "As", "As", "As", "As", "As", "As", "In", "In", "In", "In", "In", "In", "As", "As", "As", "As", "As", "As", "In", "In", "In", "In", "In", "In", "As", "As", "As", "As", "As", "As", "In", "In", "In", "In", "In", "In", "As", "As", "As", "As", "As", "As", "In", "In", "In", "In", "In", "In", "As", "As", "As", "As", "As", "As", "As", "As", "Mo", "Mo", "Mo", "Mo", "Mo", "Mo", "Mo", "Mo", "Mo", "Mo", "Mo", "Mo", "Mo", "Mo", "Mo", "Mo", "C", "C", "C", "C", "C", "C", "C", "C", "Mo", "Mo", "Mo", "Mo", "Mo", "Mo", "Mo", "Mo", "Mo", "Mo", "Mo", "Mo", "Mo", "Mo", "Mo", "Mo", "C", "C", "C", "C", "C", "C", "C", "C", "Mo", "Mo", "Mo", "Mo", "Mo", "Mo", "Mo", "Mo", "Mo", "Mo", "Mo", "Mo", "Mo", "Mo", "Mo", "Mo", "C", "C", "C", "C", "C", "C", "C", "C", "Mo", "Mo", "Mo", "Mo", "Mo", "Mo", "Mo", "Mo"], "cartesian_positions_angstrom": [[-10.552, 13.129, -17.169], [-7.343, 9.867, -17.176], [-4.092, 6.656, -17.149], [-5.12, 11.982, -17.14], [-8.377, 15.226, -17.123], [-1.898, 8.745, -17.131], [1.357, 5.522, -17.11], [-0.844, 3.383, -17.106], [-4.335, 4.78, -16.249], [-10.803, 11.233, -16.266], [-0.534, 5.272, -16.228], [-6.98, 11.718, -16.225], [-10.275, 15.02, -16.196], [-7.564, 7.977, -16.227], [-3.742, 8.559, -16.195], [-1.082, 1.498, -16.17], [-5.666, 8.37, -15.45], [-8.909, 11.538, -15.408], [-0.272, 7.189, -15.396], [-6.706, 13.626, -15.375], [-2.447, 5.048, -15.346], [0.788, 1.785, -15.314], [3.0, 3.927, -15.298], [-3.454, 10.459, -15.296], [-9.345, 14.128, -14.621], [-11.638, 12.086, -14.622], [-5.187, 5.604, -14.6], [-2.967, 7.582, -14.561], [-1.982, 2.415, -14.56], [0.309, 4.458, -14.561], [-8.457, 8.846, -14.594], [-6.189, 10.79, -14.562], [-9.951, 10.476, -13.294], [-7.85, 12.501, -13.27], [-1.22, 6.099, -13.241], [-3.628, 3.982, -13.236], [-4.21, 11.384, -12.909], [-0.138, 2.592, -12.861], [-8.983, 15.814, -12.708], [-5.245, 7.746, -12.681], [-11.085, 13.844, -12.401], [-2.481, 9.288, -12.366], [2.057, 4.807, -12.352], [-6.51, 10.682, -11.581], [-6.968, 15.03, -10.946], [-1.934, 6.339, -10.56], [-6.352, 8.456, -10.182], [-2.144, 3.799, -10.005], [-10.831, 13.048, -9.877], [-6.511, 12.731, -9.834], [-2.044, 8.844, -9.808], [2.026, 5.168, -9.775], [-8.542, 8.542, -8.501], [4.166, 4.379, -8.477], [-0.048, 4.249, -8.421], [-4.324, 8.646, -8.461], [-4.105, 4.297, -8.308], [-8.659, 12.9, -8.297], [-8.633, 10.687, -6.892], [-8.646, 15.149, -6.909], [-4.309, 6.506, -6.873], [-4.31, 10.772, -6.883], [0.018, 2.137, -6.837], [-0.028, 6.424, -6.843], [-2.16, 10.797, -5.344], [-6.478, 10.797, -5.344], [2.16, 6.478, -5.344], [-2.16, 6.478, -5.344], [-10.797, 10.797, -5.344], [2.16, 2.16, -5.344], [-6.478, 8.638, -3.818], [-6.478, 12.957, -3.818], [-2.16, 4.319, -3.818], [-2.16, 8.638, -3.818], [-10.797, 12.957, -3.818], [2.16, 4.319, -3.818], [0.0, 8.638, -2.29], [-4.319, 8.638, -2.29], [-8.638, 17.276, -2.29], [0.0, 4.319, -2.29], [-4.319, 12.957, -2.29], [-8.638, 12.957, -2.29], [-4.319, 6.478, -0.764], [-4.319, 10.797, -0.764], [0.0, 2.16, -0.764], [0.0, 6.478, -0.764], [-8.638, 10.797, -0.764], [-8.638, 15.116, -0.764], [2.16, 6.478, 0.764], [-2.16, 6.478, 0.764], [-10.797, 10.797, 0.764], [2.16, 2.16, 0.764], [-2.16, 10.797, 0.764], [-6.478, 10.797, 0.764], [-2.16, 4.319, 2.29], [-2.16, 8.638, 2.29], [-10.797, 12.957, 2.29], [2.16, 4.319, 2.29], [-6.478, 8.638, 2.29], [-6.478, 12.957, 2.29], [-8.638, 17.276, 3.818], [0.0, 4.319, 3.818], [-4.319, 12.957, 3.818], [-8.638, 12.957, 3.818], [0.0, 8.638, 3.818], [-4.319, 8.638, 3.818], [0.0, 2.16, 5.344], [0.0, 6.478, 5.344], [-8.638, 10.797, 5.344], [-8.638, 15.116, 5.344], [-4.319, 6.478, 5.344], [-4.319, 10.797, 5.344], [-10.82, 10.759, 6.812], [2.136, 2.208, 6.911], [-2.166, 10.923, 6.835], [-6.425, 10.725, 6.86], [2.159, 6.57, 6.966], [-2.167, 6.377, 6.87], [-10.69, 12.922, 8.309], [-2.218, 8.687, 8.222], [-6.413, 12.928, 8.326], [-6.179, 8.634, 8.475], [-1.908, 4.351, 8.575], [2.13, 4.349, 8.606], [-8.51, 9.276, 9.546], [-4.312, 4.479, 9.554], [-8.528, 12.076, 9.622], [-8.484, 16.98, 9.806], [-3.91, 8.764, 10.232], [1.584, 4.525, 11.27], [-1.437, 3.501, 11.421], [0.471, 1.814, 11.455], [-0.924, 7.197, 11.559], [-4.606, 6.319, 11.57], [-7.039, 15.455, 11.822], [-5.972, 10.146, 11.85], [-3.88, 12.257, 11.858], [-9.103, 13.348, 11.889], [-4.164, 8.484, 13.072], [-0.808, 5.263, 13.103], [-8.698, 17.137, 13.08], [-3.229, 3.273, 13.131], [-5.385, 13.984, 13.205], [-7.486, 11.72, 13.226], [-10.669, 14.955, 13.147], [-2.196, 10.784, 13.14], [-0.498, 2.487, 13.862], [-10.24, 12.251, 13.939], [-6.993, 8.957, 13.929], [-1.69, 7.955, 13.879], [-4.907, 11.194, 13.96], [-8.084, 14.453, 13.966], [-3.769, 5.736, 13.934], [1.59, 4.729, 14.026], [-1.833, 6.064, 14.726], [1.922, 6.67, 14.748], [-5.062, 9.257, 14.756], [-7.838, 16.377, 14.776], [-1.338, 9.833, 14.765], [1.349, 2.812, 14.793], [-4.575, 13.093, 14.824], [-8.353, 12.555, 14.84], [-8.566, 10.664, 15.71], [-5.339, 7.411, 15.686], [-6.455, 12.862, 15.723], [-11.804, 13.907, 15.698], [-2.051, 4.206, 15.695], [-3.209, 9.64, 15.699], [-9.688, 16.105, 15.695], [0.037, 6.422, 15.709], [-0.502, 9.022, 16.513], [-3.752, 12.245, 16.559], [-6.985, 15.528, 16.551], [2.74, 5.825, 16.52], [-2.669, 6.891, 16.507], [-5.901, 10.122, 16.535], [-9.17, 13.369, 16.583], [0.536, 3.661, 16.533], [-2.377, 8.795, 17.409], [-5.633, 12.028, 17.453], [-8.858, 15.278, 17.436], [0.865, 5.569, 17.416], [-2.909, 5.023, 17.404], [-6.164, 8.252, 17.424], [-9.4, 11.48, 17.446], [0.323, 1.776, 17.424], [1.102, 7.445, 18.332], [-2.131, 10.67, 18.326], [-5.409, 13.907, 18.359], [-8.629, 17.156, 18.34], [-1.033, 5.27, 18.324], [-4.28, 8.476, 18.328], [-7.529, 11.708, 18.364], [-10.763, 14.968, 18.338], [-3.748, 5.812, 19.157], [-6.998, 9.068, 19.167], [-10.232, 12.304, 19.191], [-0.511, 2.592, 19.166], [-1.575, 7.956, 19.15], [-4.808, 11.201, 19.19], [-8.048, 14.439, 19.182], [1.674, 4.735, 19.165], [-1.323, 9.828, 20.068], [-4.577, 13.083, 20.103], [-7.817, 16.32, 20.085], [1.906, 6.602, 20.073], [-1.865, 6.058, 20.064], [-5.109, 9.292, 20.055], [-8.356, 12.537, 20.101], [1.365, 2.838, 20.075], [-2.114, 4.188, 20.954], [-5.347, 7.419, 20.94], [-8.589, 10.66, 21.016], [-11.833, 13.91, 20.949], [0.034, 6.38, 20.982], [-3.198, 9.579, 20.945], [-6.457, 12.859, 21.007], [-9.692, 16.077, 20.968]]}}], "notes_on_the_results": {"notes": ["in cell 1 the two interfaces together are rich in the semiconductor's anions, as the search could choose among a face's endings and add atoms; a real contact with fewer to draw on could have another barrier", "at electron barriers under 0.11 eV the Fermi level is inside r²SCAN's own conduction band, whose electrons may hold the barrier up", "the search could add or remove atoms at the chemical potentials given, as if from a reservoir, and the interface energy includes what that gained; had the two crystals been their only source, with pure elements left over, the same cells would give 1.67 J/m², or less if those elements reacted in turn"]}, "run_times": ["structure search with the learned potential PET-MAD, 3 runs (157 to 239 atoms): 977 to 1,524 s each on 16 vCPUs (AMD EPYC).", "r²SCAN relaxation in our DFT code (218 atoms): 535 s on 60 vCPUs (AMD EPYC).", "r²SCAN single point in our DFT code (218 atoms): 353 s on 60 vCPUs (AMD EPYC)."]}